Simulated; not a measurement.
{"material": "amorphous SiO₂/largely crystalline HfO₂ with an oxide layer of 75% Ti and 25% Y", "family": "dipole layers between amorphous silica and largely crystalline hafnia", "design": {"dopant": "Ti", "codopant": "Y", "share": 25}, "added_cations_1e14_per_cm2": {"Ti": 5.44, "Y": 1.81}, "method": "Learned potentials made this structure. NEP89 quenched the two films, and PET-MAD relaxed them, and then, with every mass set to 25 u, melted the middle of the stack at 5000 K, held it at 3200 K for 4.5 ps, cooled it to 1400 K in 9 ps and then to 100 K, and relaxed it. r²SCAN at 500 eV (PAW, Γ point, dipole correction) then relaxed it for up to 12 steps, towards 0.12 eV/Å. Atoms tagged 0 stayed where the potentials put them, and those tagged 2 moved as one body. The undoped stacks' and crystalline oxides' values were calculated beforehand in the DFT code, with the same PAW files. A threshold shift is the vacuum step of a blank, which is the same stack with a layer of HfO₂, less this stack's.", "check_against_measurements": "This method missed its check: for six elements, differences between mean shifts were 0.32 V off, where 0.25 was allowed and predicting no change gives 0.44. That supports a large change's direction, and not its size. The other quantities are unchecked. Measured with Ti alone, in other stacks: about +0.25 V for 1 nm of its oxide (Maeng et al., Applied Physics Letters 96, 082905, 2010). Measured with Y alone, in other stacks: −0.14 V for 0.1 nm of its oxide, and −0.22 V for 0.7 nm (Zheng et al., IEEE Transactions on Electron Devices, 2022).", "limits": "There is no silicon channel, gate metal or fixed charge, and the layer was put at the interface by hand. The potentials have no explicit long-range electrostatics. PET-MAD's energies favour large dipoles more than r²SCAN's do, so it probably exaggerates differences between layers. The slab's free faces can set its gap. The melt's height is fixed by an assumed volume for each oxide, which the added thickness mostly repeats.", "note": "This is one small glass. Its step scatters from glass to glass by 0.6 to 1.2 V, depending on the layer, so only the mean of many is a prediction. A state's shares are as the DFT code divides it among the atoms, and another division would give other shares.", "zero_of_the_shifts": "The blank only adds HfO₂ to HfO₂, which should shift nothing, yet its vacuum step lies 0.26 ± 0.05 V from that of the stack with no layer, for an unknown cause. So the zero of these shifts is unsure by about that much, and those from the blank were mostly more negative than the measured ones. This layer's mean shift is negative from the blank and positive from the stack with no layer, so the calculation doesn't show which way it moves a threshold.", "threshold_shift_of_all_cells_V": {"mean": -0.105, "standard_error": 0.063, "cells": 127, "mean_from_the_stack_with_no_layer": 0.158}, "r2SCAN": {"vacuum_step_hafnia_less_silica_eV": -1.461, "slab_gap_eV": 3.411, "highest_filled_state_shares": {"O": 0.94, "Si": 0.0, "Hf": 0.02, "Ti": 0.02, "Y": 0.01}, "lowest_empty_state_shares": {"O": 0.2, "Si": 0.0, "Hf": 0.04, "Ti": 0.77, "Y": 0.0}, "threshold_shift_V": -0.098, "largest_force_left_eV_per_angstrom": 0.081, "dopants": {"Ti": {"effective_coordination_number": 4.48, "oxygen_bond_angstrom": 1.874, "share_of_its_oxygens_on_Si": 0.21, "share_of_its_oxygens_on_Hf": 0.58}, "Y": {"effective_coordination_number": 5.24, "oxygen_bond_angstrom": 2.229, "share_of_its_oxygens_on_Si": 0.0, "share_of_its_oxygens_on_Hf": 0.5}}, "Si_O_Si_bridges": 45, "oxygens_on_one_Si": 6, "O_O_bonds": 0}, "structure_from_the_learned_potentials": {"cell_angstrom": [10.5, 10.5, 29.0], "elements": "O O Si O O O O Si Si O O Si O O O Si O O Si Si Si O O Si O O O Si O O Si Si O O O O O Si Si O O O Si Si O O Si O O Si O O O O O O O O O Si O Si Si O O O O Si Si O O Si O Hf O Hf O Hf Hf O O Hf Hf O O O O Hf O O O O O O O Hf O Hf O Hf O Hf O O Hf O O Hf O O O Hf O Hf O O O O O Hf O O O Hf O O O O Hf Hf O Hf Hf Hf O O O Hf O O O O O Hf Ti O O Ti O Y Ti O O O O Ti Y O O O O O Ti O O Ti O", "tags": "01110100010100111001001000001100110001001010111011101010000110101111011111221112112122221122211211111212211122222222111112111212122112122221122211111111111111111111111", "positions_angstrom": [[2.293, 9.936, 7.188], [7.909, 0.633, 9.899], [4.907, 7.578, 12.184], [2.78, 5.657, 10.47], [10.026, 10.475, 7.393], [7.984, 5.246, 12.402], [7.614, 9.796, 6.084], [3.198, 8.731, 6.593], [0.568, 2.601, 8.661], [4.127, 1.427, 12.645], [9.346, 1.275, 5.296], [4.249, 0.06, 11.716], [1.461, 1.271, 8.668], [9.196, 4.045, 5.427], [3.14, 4.039, 13.172], [6.19, 6.331, 9.825], [6.445, 7.336, 12.76], [6.15, 9.936, 8.24], [1.002, 10.329, 8.087], [6.834, 4.171, 11.817], [3.392, 6.002, 7.47], [3.493, 7.612, 7.746], [5.963, 3.711, 13.093], [0.441, 7.893, 5.793], [5.853, 1.203, 6.278], [0.282, 7.858, 7.435], [1.754, 5.787, 7.536], [6.083, 5.442, 6.735], [7.611, 6.923, 10.387], [5.45, 0.28, 10.672], [0.398, 6.431, 8.245], [9.341, 2.633, 6.217], [5.988, 4.922, 10.634], [3.595, 3.15, 10.706], [2.081, 8.043, 5.521], [0.166, 2.857, 7.119], [4.703, 9.292, 6.112], [2.965, 4.255, 9.712], [6.062, 10.117, 6.623], [10.09, 9.16, 5.212], [2.059, 5.801, 14.939], [6.029, 2.026, 8.739], [2.624, 5.573, 13.436], [9.2, 10.286, 5.988], [0.816, 9.512, 9.493], [1.499, 3.767, 9.246], [1.526, 9.534, 10.948], [9.614, 5.577, 7.649], [9.354, 1.393, 11.973], [3.153, 2.715, 12.229], [9.759, 2.506, 9.6], [6.267, 6.156, 8.178], [3.854, 6.601, 12.979], [4.55, 5.86, 6.268], [2.866, 10.43, 10.895], [10.116, 6.56, 5.281], [7.469, 5.895, 5.962], [5.995, 3.833, 6.739], [8.076, 2.392, 7.196], [6.368, 0.569, 9.404], [4.53, 9.15, 12.49], [9.087, 5.544, 6.073], [8.667, 1.884, 10.609], [3.85, 4.76, 8.439], [2.01, 8.02, 11.222], [1.288, 5.866, 12.478], [5.054, 7.308, 10.545], [1.538, 6.511, 11.016], [6.465, 2.39, 7.221], [7.581, 2.982, 11.047], [0.383, 6.475, 9.851], [7.858, 6.877, 12.013], [7.835, 2.524, 18.75], [6.496, 8.916, 18.255], [4.688, 0.562, 21.779], [8.18, 1.824, 23.358], [0.682, 9.945, 17.82], [1.266, 5.921, 19.582], [1.287, 0.604, 19.566], [6.426, 2.975, 23.786], [9.898, 1.966, 16.741], [6.412, 3.834, 18.102], [9.926, 4.41, 22.255], [6.562, 7.989, 16.484], [4.688, 5.812, 21.773], [9.933, 0.534, 23.732], [1.177, 0.567, 21.774], [4.682, 7.072, 23.355], [10.248, 0.402, 14.592], [4.557, 4.8, 18.136], [9.936, 8.225, 23.785], [8.184, 8.54, 21.971], [4.685, 8.539, 21.966], [9.437, 7.978, 16.658], [1.264, 4.228, 18.328], [4.681, 1.824, 23.358], [6.088, 7.303, 19.436], [4.546, 6.079, 19.726], [4.427, 2.958, 15.708], [3.075, 3.317, 18.56], [4.769, 9.992, 17.996], [1.178, 1.825, 23.356], [6.952, 3.9, 16.114], [1.177, 3.291, 21.965], [1.18, 7.075, 23.351], [9.979, 9.883, 20.036], [7.931, 2.429, 14.39], [9.757, 3.546, 18.2], [6.437, 0.534, 23.729], [4.68, 3.286, 21.963], [2.93, 5.782, 23.717], [9.933, 9.662, 22.258], [8.176, 5.818, 21.774], [2.929, 4.405, 22.252], [8.178, 3.29, 21.967], [1.172, 5.815, 21.771], [8.841, 6.202, 14.827], [2.971, 4.588, 20.179], [6.442, 4.748, 20.075], [8.866, 4.127, 14.833], [0.864, 6.964, 17.758], [2.93, 8.222, 23.783], [2.912, 9.917, 20.121], [4.518, 0.6, 19.693], [4.961, 2.208, 18.424], [6.431, 5.782, 23.731], [9.823, 4.686, 20.054], [6.43, 8.224, 23.788], [0.393, 6.474, 15.846], [6.436, 9.657, 22.26], [8.188, 0.567, 21.776], [8.411, 0.769, 19.582], [8.188, 6.192, 19.732], [6.429, 4.409, 22.257], [6.466, 10.249, 20.064], [9.928, 2.976, 23.785], [2.93, 0.533, 23.725], [8.182, 7.072, 23.359], [2.929, 2.974, 23.783], [0.474, 8.049, 14.494], [10.183, 7.186, 19.924], [1.183, 8.542, 21.961], [9.927, 5.783, 23.727], [2.934, 9.658, 22.258], [10.103, 8.37, 18.464], [10.198, 1.903, 19.483], [2.101, 1.602, 17.691], [10.01, 9.067, 13.497], [6.036, 0.997, 15.306], [8.201, 0.695, 15.65], [0.17, 1.673, 13.154], [9.102, 7.805, 12.407], [2.24, 0.489, 15.35], [2.898, 1.944, 20.014], [8.151, 5.044, 18.118], [8.044, 7.735, 15.51], [4.125, 0.907, 16.301], [8.299, 8.046, 18.854], [7.929, 10.394, 17.831], [8.295, 9.226, 14.511], [10.08, 4.618, 16.369], [2.894, 7.076, 19.577], [0.88, 0.731, 16.417], [0.59, 9.952, 12.212], [1.661, 2.102, 12.23], [5.97, 2.838, 14.791], [10.381, 3.292, 13.878]]}, "structure_after_r2SCAN": {"cell_angstrom": [10.5, 10.5, 29.0], "elements": "O O Si O O O O Si Si O O Si O O O Si O O Si Si Si O O Si O O O Si O O Si Si O O O O O Si Si O O O Si Si O O Si O O Si O O O O O O O O O Si O Si Si O O O O Si Si O O Si O Hf O Hf O Hf Hf O O Hf Hf O O O O Hf O O O O O O O Hf O Hf O Hf O Hf O O Hf O O Hf O O O Hf O Hf O O O O O Hf O O O Hf O O O O Hf Hf O Hf Hf Hf O O O Hf O O O O O Hf Ti O O Ti O Y Ti O O O O Ti Y O O O O O Ti O O Ti O", "tags": "01110100010100111001001000001100110001001010111011101010000110101111011111221112112122221122211211111212211122222222111112111212122112122221122211111111111111111111111", "positions_angstrom": [[2.293, 9.936, 7.188], [7.98, 0.614, 9.764], [5.018, 7.549, 12.158], [2.827, 5.614, 10.48], [10.026, 10.475, 7.393], [8.052, 5.168, 12.338], [7.614, 9.796, 6.084], [3.198, 8.731, 6.593], [0.568, 2.601, 8.661], [4.182, 1.383, 12.599], [9.346, 1.275, 5.296], [4.36, 0.013, 11.682], [1.461, 1.271, 8.668], [9.196, 4.045, 5.427], [3.18, 3.981, 13.104], [6.244, 6.322, 9.796], [6.572, 7.301, 12.71], [6.15, 9.936, 8.24], [1.002, 10.329, 8.087], [6.858, 4.121, 11.72], [3.392, 6.002, 7.47], [3.493, 7.612, 7.746], [5.912, 3.731, 12.953], [0.441, 7.893, 5.793], [5.853, 1.203, 6.278], [0.282, 7.858, 7.435], [1.754, 5.787, 7.536], [6.083, 5.442, 6.735], [7.689, 6.864, 10.328], [5.609, 0.261, 10.713], [0.398, 6.431, 8.245], [9.341, 2.633, 6.217], [6.054, 4.89, 10.547], [3.715, 3.128, 10.635], [2.081, 8.043, 5.521], [0.166, 2.857, 7.119], [4.703, 9.292, 6.112], [2.994, 4.224, 9.698], [6.062, 10.117, 6.623], [10.09, 9.16, 5.212], [2.222, 5.805, 14.865], [6.029, 2.026, 8.739], [2.737, 5.536, 13.363], [9.2, 10.286, 5.988], [0.884, 9.467, 9.457], [1.523, 3.746, 9.253], [1.673, 9.495, 10.861], [9.614, 5.577, 7.649], [9.391, 1.246, 11.868], [3.24, 2.677, 12.134], [9.769, 2.554, 9.6], [6.267, 6.156, 8.178], [3.983, 6.544, 12.921], [4.55, 5.86, 6.268], [3.039, 10.345, 10.773], [10.116, 6.56, 5.281], [7.469, 5.895, 5.962], [5.995, 3.833, 6.739], [8.076, 2.392, 7.196], [6.413, 0.57, 9.376], [4.634, 9.116, 12.487], [9.087, 5.544, 6.073], [8.698, 1.83, 10.549], [3.85, 4.76, 8.439], [2.102, 7.978, 11.181], [1.357, 5.85, 12.466], [5.136, 7.305, 10.524], [1.586, 6.481, 10.996], [6.465, 2.39, 7.221], [7.595, 2.891, 11.028], [0.414, 6.452, 9.852], [7.965, 6.829, 11.937], [8.059, 2.57, 18.375], [6.673, 8.976, 17.975], [4.901, 0.629, 21.421], [8.393, 1.891, 23.0], [0.875, 9.97, 17.479], [1.465, 5.954, 19.231], [1.501, 0.668, 19.201], [6.639, 3.042, 23.428], [10.084, 1.986, 16.445], [6.605, 3.898, 17.813], [10.139, 4.477, 21.897], [6.673, 8.038, 16.213], [4.901, 5.879, 21.415], [10.146, 0.6, 23.374], [1.39, 0.634, 21.416], [4.895, 7.138, 22.997], [10.364, 0.417, 14.387], [4.769, 4.887, 17.766], [10.149, 8.292, 23.426], [8.397, 8.607, 21.613], [4.898, 8.606, 21.608], [9.568, 8.037, 16.381], [1.464, 4.274, 17.937], [4.894, 1.891, 23.0], [6.267, 7.364, 19.133], [4.721, 6.135, 19.367], [4.514, 2.953, 15.65], [3.302, 3.374, 18.109], [4.962, 10.069, 17.675], [1.391, 1.892, 22.998], [7.077, 3.996, 15.813], [1.39, 3.358, 21.607], [1.392, 7.142, 22.993], [10.183, 9.936, 19.688], [7.978, 2.499, 14.117], [9.954, 3.599, 17.841], [6.65, 0.601, 23.371], [4.893, 3.353, 21.605], [3.143, 5.849, 23.359], [10.146, 9.729, 21.9], [8.389, 5.884, 21.416], [3.142, 4.472, 21.894], [8.391, 3.358, 21.609], [1.385, 5.882, 21.413], [8.93, 6.289, 14.559], [3.182, 4.627, 19.796], [6.648, 4.802, 19.735], [8.924, 4.209, 14.432], [1.008, 7.009, 17.45], [3.143, 8.289, 23.425], [3.112, 9.988, 19.773], [4.718, 0.689, 19.359], [5.232, 2.311, 18.216], [6.644, 5.849, 23.373], [10.039, 4.734, 19.702], [6.643, 8.291, 23.43], [0.488, 6.496, 15.592], [6.649, 9.724, 21.902], [8.401, 0.634, 21.418], [8.626, 0.838, 19.242], [8.39, 6.246, 19.392], [6.642, 4.476, 21.899], [6.672, 10.309, 19.732], [10.141, 3.043, 23.426], [3.143, 0.6, 23.367], [8.395, 7.139, 23.001], [3.142, 3.041, 23.425], [0.623, 8.085, 14.263], [10.373, 7.231, 19.611], [1.396, 8.609, 21.603], [10.14, 5.85, 23.369], [3.146, 9.725, 21.9], [10.269, 8.434, 18.17], [10.41, 1.952, 19.143], [2.312, 1.61, 17.304], [10.117, 9.073, 13.285], [6.162, 1.048, 15.072], [8.341, 0.775, 15.392], [0.277, 1.644, 12.946], [9.234, 7.75, 12.244], [2.359, 0.492, 14.953], [3.078, 2.014, 19.598], [8.356, 5.113, 17.783], [8.156, 7.811, 15.251], [4.217, 0.82, 15.953], [8.47, 8.109, 18.574], [8.131, 10.428, 17.515], [8.408, 9.307, 14.252], [10.173, 4.628, 15.98], [3.075, 7.13, 19.226], [1.033, 0.742, 16.084], [0.751, 9.986, 12.092], [1.756, 2.07, 12.006], [6.042, 2.881, 14.638], [10.446, 3.289, 13.56]]}, "run_times": ["melt and quench of 2 cells with the learned potential PET-MAD, 64 runs (167 atoms): 3,027 to 7,310 s each on 4 vCPUs (AMD EPYC, Intel Xeon).", "r²SCAN relaxation, 128 runs (167 atoms): 113 to 884 s each on 16 vCPUs (AMD EPYC, Intel Xeon).", "HSE06 single point, 4 runs (167 atoms): 478 to 940 s each on 16 vCPUs (AMD EPYC, Intel Xeon)."]}